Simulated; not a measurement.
{"formula": "Mn2Fe", "space_group": "Cmcm", "property": "relaxed structure and formation energy", "method": {"name": "r²SCAN", "program": "dft", "known_error": "On magnetic metals in our tests, it missed measured formation enthalpies by 0.08 eV per atom and volumes by 2% on average. Its competing phases and elements may have used any of our builds. Put on one zero, their energies agreed within 0.13 meV per atom in nine of ten, but about one magnetic run in fifty ended in another state."}, "notes": ["A learned potential took the relaxation's first steps, and DFT finished it. No distortion of lower symmetry was looked for, except any that an order of spins or orbitals brings, so the crystal may be unstable against one.", "The hull is built from a list of measured and predicted phases of these elements, in the same method. Most of those were relaxed by a learned potential and then loosely by DFT, which in a few left the potential's cell as it was.", "In our tests the cohesive energies of 22 transition metals missed by 0.4 eV per atom on average, and a compound carries its elements' errors in proportion.", "The states at the Fermi level are averaged over about 0.1 eV.", "A label such as Mn1 counts that element's sites, in the structure's order.", "The formation energy is relative to antiferromagnetic δ-Mn (lower in r²SCAN than its usual form) and ferromagnetic bcc Fe.", "r²SCAN puts the magnetic metals Cr, Fe and Co too low in energy beside many of their compounds, so one that has been made can seem unstable, most of all where that element is among its competing phases. In our tests, the formation energies of CoSb, Co₂P, Zr₂Co, HfCo₂, FeGe, FeSi and Cr₃Si lay about 0.1 to 0.2 eV per atom above measured ones, but those of Pt's alloys with Cr or Fe (CrPt₃, FePt, FePt₃ and Fe₃Pt) lay about as far below.", "r²SCAN can give a metal moments that are too large, or that the real one lacks, and can choose the wrong order.", "r²SCAN's large moments on Mn made several metals' volumes over 5% too large in our tests."], "caution": "Some of these results are doubtful; see the notes after them.", "structure": {"cell": {"a": 4.215, "b": 12.135, "c": 3.041}, "sites": [["Mn", "4c", 0, 0.0843, 0.25], ["Mn", "4c", 0, 0.7486, 0.25], ["Fe", "4c", 0, 0.422, 0.25]], "relaxed_in": "r²SCAN", "before_relaxation": {"source": "a calculated one from the Alexandria database", "space_group": "Cmcm", "cell": {"a": 3.507, "b": 10.577, "c": 3.506}, "sites": [["Mn", "4c", 0, 0.0833, 0.25], ["Mn", "4c", 0, 0.7504, 0.25], ["Fe", "4c", 0, 0.4185, 0.25]]}}, "values": {"formation_energy_eV_per_atom": 0.039, "energy_above_hull_meV_per_atom": 39, "cohesive_energy_eV_per_atom": 3.67, "band_gap_eV": 0.0, "states_at_fermi_level_per_eV_per_atom": 0.47, "unenhanced_sommerfeld_coefficient_mJ_per_K2_per_mol_of_atoms": 1.1, "density_g_per_cm3": 7.08, "volume_Å3_per_atom": 12.96, "magnetic_order": "antiferromagnetic", "kind_of_order_is_decided_in_this_method": true, "net_moment_μB_per_formula_unit": 0.0, "dimensions_of_bonding": 3, "is_polar": false, "nearest_neighbours_Å": {"Fe–Fe": 2.43, "Mn–Mn": 2.53}, "neighbours": {"Mn1": "8 Mn (4 at 2.53 to 2.55 and 4 at 2.90 to 3.04 Å) and 6 Fe (4 at 2.60 and 2 at 2.88 Å)", "Mn2": "10 Mn at 2.53 to 3.04 Å and 4 Fe (2 at 2.57 and 2 at 2.98 Å)", "Fe": "2 Fe at 2.43 Å and 10 Mn at 2.57 to 2.98 Å"}, "lowest_mixture_of_other_formulas": [{"formula": "Mn", "share_of_atoms": 0.667}, {"formula": "Fe", "share_of_atoms": 0.333}], "energy_above_that_mixture_meV_per_atom": 39}, "notes_on_the_results": {"notes": ["The crystal's relaxation moved far from the starting structure.", "Another structure of this formula, one from Alexandria in space group I4/mmm, lies 12 meV per atom above the crystal.", "In its magnetic order, a distortion strains the crystal by up to 0.3% and shifts atoms by up to 0.06 Å, which is averaged out in the structure that is given."]}, "run_times": {"relaxation_and_ground_state": ["The learned potential PET-OMat, first guess at the structure, which DFT may not use (6 atoms): 11 s on 4 vCPUs (AMD EPYC).", "r²SCAN single point, 36 runs (spin-polarised): from 15 s (6 atoms, 160 k-points) to 67 s (6 atoms, 560 k-points, light settings) on 4 vCPUs (Intel Xeon), summing to 17 min.", "r²SCAN single point, 35 runs (12 atoms, spin-polarised): from 5 s (270 k-points, light settings) to 43 s (528 k-points) on 16 vCPUs, summing to 7.4 min.", "r²SCAN relaxation, 13 runs (spin-polarised): from 9 s (6 atoms, 480 k-points, 4 steps) to 90 s (12 atoms, 528 k-points, 6 steps) on 16 vCPUs, summing to 6.3 min.", "r²SCAN single point, 2 runs (6 atoms, 540 k-points, spin-polarised, light settings): 82 to 99 s each on 4 vCPUs (Intel Xeon).", "r²SCAN single point, 2 runs (12 atoms, spin-polarised, light settings): 30 s (270 k-points) and 45 s (288 k-points) on 16 vCPUs.", "r²SCAN single point with band energies (12 atoms, 528 k-points, bands at 358 k-points, spin-polarised): 32 s on 16 vCPUs (AMD EPYC).", "Together these used 5.5 vCPU-hours."]}}